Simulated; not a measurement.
{"series": "Substitutes for S, and its vacancy, at the 30° Shockley partial (S core) in ZnS", "what_changes": "the defect", "about": "These values are gathered from the members' own records, and the series may have further members that aren't given here. A pair of members is compared in the methods that have both. The methods disagree on it if two put it in opposite orders, each by more than any stated margin, and it's otherwise too close to tell if one is within that margin. Signs are counted likewise. A percentage is null where the mean size is within the margin. Agreement between methods doesn't show that they're right.", "quantities": [{"quantity": "the binding energy at the best place found, with the Fermi level at mid-gap unless a note says otherwise, in eV (positive for attraction)", "methods_and_checks": ["Plane-wave PAW DFT, on periodic arrays of dislocations 1 to 4 nm apart. r²SCAN relaxed the structures, and the other methods are single points. This kind of calculation missed its small check against measurements. In Si, r²SCAN binds neutral O 44% and neutral B 90% more strongly than measured, and neutral Au 53% more weakly, though measurements average over sites. A weaker check of sites, mostly against images of nitride alloys, passed with 9 of 10: in eight cases in GaN, AlN and diamond (four from one experiment) r²SCAN puts the solute on the observed side of the core, as its size alone would, and in GaN it picks the dislocation that gathers more Al, but not the one that gathers more Mg. Binding energies in other hosts, and the charge levels, are unchecked."], "members": [{"member": "vacancy", "note": "Its charge is +2 at the core and 0 in the perfect crystal. Its record lists doubts."}, {"member": "N", "note": "Its charge is +1 at the core and −1 in the perfect crystal. Its record lists doubts."}, {"member": "O", "r²SCAN": 0.73, "HSE06": 0.71, "dielectric-dependent r²SCAN hybrid": 0.75}, {"member": "F", "note": "Its charge is +1 at the core and +1 in the perfect crystal. Its record lists doubts.", "r²SCAN": 1.89, "HSE06": 1.91, "dielectric-dependent r²SCAN hybrid": 1.97}, {"member": "P", "note": "Its charge is +1 at the core and −1 in the perfect crystal. Its record lists doubts."}, {"member": "Cl", "note": "Its charge is +1 at the core and +1 in the perfect crystal. Its record lists doubts.", "r²SCAN": 1.4, "HSE06": 1.44, "dielectric-dependent r²SCAN hybrid": 1.46}, {"member": "Zn", "note": "Its charge is +2 at the core and +2 in the perfect crystal. Its record lists doubts.", "r²SCAN": 3.22, "HSE06": 3.38, "dielectric-dependent r²SCAN hybrid": 3.43}, {"member": "As", "note": "Its charge is +1 at the core and −1 in the perfect crystal. Its record lists doubts."}, {"member": "Se", "note": "Its record lists doubts.", "r²SCAN": 0.09, "HSE06": 0.08, "dielectric-dependent r²SCAN hybrid": 0.09}, {"member": "Sb", "note": "Its charge is +1 at the core and −1 in the perfect crystal. Its record lists doubts.", "r²SCAN": 1.52, "HSE06": 1.95, "dielectric-dependent r²SCAN hybrid": 1.75}, {"member": "Te", "note": "Its charge is +2 at the core and 0 in the perfect crystal. Its record lists doubts.", "dielectric-dependent r²SCAN hybrid": 0.02}]}]}